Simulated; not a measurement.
{"film": "amorphous InGaZnO₄ (cooled at 3 K/ps)", "defect": "one added H", "method": "Plane-wave PAW DFT in VASP 6.6.1, with the potentials In_d, Ga_d_GW, Zn, O and H, at 450 eV, in a periodic amorphous cell of about 72 metal atoms, made self-consistent at the one k-point (¼, ¼, ¼). Each run begins with a rough one in PBEsol, which in a charged cell gives a BRMIX warning, as it starts from neutral atoms. Every run is a single point at a structure that r²SCAN relaxed in our DFT code, in a cell that a learned potential had quenched. A defect's structure is a minimum from a search about one site. It needn't be the lowest there, nor its charge the stable one. The cell has one defect for about 100 O, and a uniform background cancels any charge. Its O are matched to the perfect film's by the least movement, which also names any vacant site, and a distance from the defect is from the nearest of that site and its H. r²SCAN and LAK are meta-GGAs, and HSE06 is a screened hybrid. A quadrupole coupling, as NMR sees it, is C_Q = eQV_zz/h, where V_zz is the largest principal value in size of the electric field gradient at the nucleus, with the atoms at rest and no spin. η is that tensor's asymmetry, from 0 to 1, and near 1 the sign of C_Q means little. Q is 2.85783 for ²H, −25.58 for ¹⁷O, 772 for ¹¹⁵In, 107 for ⁷¹Ga and 122 for ⁶⁷Zn, in mb (Pyykkö, Mol. Phys. 116, 1328, 2018), the last good to 8%. The cores are frozen, so their polarisation is left out. The atoms described are any H, any hydroxyl's O, the nearest metal to any H on metal and, where electrons are trapped, the nearby metal or pair of metals whose spheres gain most s electrons in r²SCAN. Beside an H, those must also match the metals that hold the electrons in our DFT code. If that leaves no O or no metal, the most changed one is added, which is that within 4 Å whose 1s level the defect moves most, up or down. In, Ga and Zn count as bonded to O within 2.65, 2.35 and 2.5 Å, and to H within 2.45, 2.2 and 2.25, and H to O within 1.3.", "film's_making": "The film is modelled by 8 cubic, periodic and stoichiometric cells of 168 atoms, with no surface and no hydrogen of their own. A learned potential cooled each from a melt, at 3 K/ps from 1,900 to 700 K, at no pressure. r²SCAN relaxed the cells to zero pressure, though a cube keeps a shear stress of about 1 GPa, and aged them: it put a vacancy (neutral, and +2) or a proton at each O, or a hydride beside each metal atom, relaxed, undid that and relaxed again, and kept any form that was over 0.04 eV lower with no O–O or metal–metal bond. A wider search can still find lower ones. A sputtered or ALD film isn't made so, and its structure may differ.", "known_errors": "Against PySCF's r²SCAN with all electrons in 11 small molecules, the gradients at In, Ga and Zn were on average 10 to 12% too small with the usual potentials, and 2 to 4% with semicore ones, which free the next s and p shells. With either they were about 4% too small at O, and 3% too large at H. In four cells of amorphous InGaZnO₄, semicore potentials raised In's by 10%, Ga's by 9% and Zn's by 4%. No value here is corrected for that. In five defects' cells with the usual potentials, a cutoff of 600 eV or four k-points moved an element's in r²SCAN by under 1% on average. No larger cell was tried, and no second code has repeated a film.", "lab_check": "Against seven measured couplings of Zn, Ga and O in crystalline oxides and hydroxides, r²SCAN's median miss was 20%, which misses our bar of 15%, LAK's 20% and HSE06's 18%. r²SCAN's were 20 to 26% too small at three Ga, 43% at the one Zn, and up to 17% too large at three O. With semicore potentials, which we tried afterwards, its median miss was 18%. We found none at In or H, or in a film.", "series": "Quadrupole couplings: added H atoms in amorphous InGaZnO₄ (cooled at 3 K/ps)", "cell": {"name": "cell 2, site 90", "atoms_with_no_defect": "In24 Ga24 Zn24 O96", "side_Å": 12.95, "film's_density_g/cm³": 5.88}, "charge": "+1", "hydrogen_is": "a hydroxyl", "atoms_within_4_Å_of_the_defect_or_described_below,_by_their_numbers_in_this_cell,_xyz_in_Å": "H 168: 0.00 0.00 0.00; O 165: -0.49 -0.84 -0.07; O 136: 1.91 0.54 0.42; Zn 69: -0.69 -1.05 -2.04; Zn 51: -1.50 -1.37 1.53; In 7: 1.47 -0.48 2.17; O 118: -0.54 1.13 -2.37; Ga 34: 2.44 -0.44 -1.02; O 79: 0.27 2.67 0.25; Zn 53: -1.21 2.31 -0.98; O 91: 1.38 -1.37 -2.30; O 77: 0.60 1.34 2.94; O 119: 0.04 -1.78 2.84; Ga 37: -0.25 2.81 1.98; O 117: -2.39 -0.09 2.66; Ga 35: -3.07 1.40 1.55; Zn 61: 1.21 1.77 -3.09; O 137: -3.76 0.00 0.34; Zn 71: 3.09 2.07 1.01; O 90: -2.83 2.64 0.09; O 115: 2.98 0.81 -2.36; O 160: -2.27 -3.02 0.92; O 131: 3.59 -1.66 -0.33; O 153: -0.58 -3.36 -2.04", "about_this_form": ["A wider search in r²SCAN has since found a lower form at this site and charge.", "The film doesn't go back once this defect is undone, so its changes include a lasting rearrangement."], "nuclei": [{"nucleus": "²H of atom 168", "is": "a hydroxyl's H", "neighbours_(and_how_many_O_each_metal_has)": "nearest O at 0.972 and 2.03 Å; its O has Zn at 1.97 Å (4 O), Zn at 1.99 Å (5 O)", "C_Q_MHz": {"r²SCAN": 0.273, "LAK": 0.273, "HSE06": 0.275}, "η": {"r²SCAN": 0.08, "LAK": 0.08, "HSE06": 0.08}}, {"nucleus": "¹⁷O of atom 165", "is": "a hydroxyl's O", "neighbours_(and_how_many_O_each_metal_has)": "Zn at 1.97 Å (4 O), Zn at 1.99 Å (5 O); H at 0.972 Å", "from_the_defect_Å": 0.97, "in_the_perfect_film": "Zn at 1.92 Å (4 O), Zn at 1.95 Å (5 O), In at 2.33 Å (5 O)", "moved_from_there_Å": 0.71, "in_the_perfect_film_in_r²SCAN": {"C_Q_MHz": 1.54, "η": 0.3}, "C_Q_MHz": {"r²SCAN": 6.35, "LAK": -6.52, "HSE06": 6.51}, "η": {"r²SCAN": 0.98, "LAK": 0.89, "HSE06": 0.96}}, {"nucleus": "⁷¹Ga of atom 35", "is": "the most changed metal within 4 Å", "neighbours": "O at 1.81, 1.93, 1.97, 1.98 and 2.00 Å; nearest metal Zn at 3.09 Å", "from_the_defect_Å": 3.71, "in_the_perfect_film": "O at 1.80, 1.88, 1.93, 1.97 and 2.15 Å; nearest metal Zn at 2.89 Å", "moved_from_there_Å": 0.1, "in_the_perfect_film_in_r²SCAN": {"C_Q_MHz": 13.5, "η": 0.43}, "C_Q_MHz": {"r²SCAN": -3.2, "LAK": -3.3, "HSE06": -3.4}, "η": {"r²SCAN": 0.86, "LAK": 0.84, "HSE06": 0.87}}], "other_atoms_within_4_Å": {"columns": "the atom (and its neighbours), its distance from the defect in Å, C_Q in MHz in the perfect film in r²SCAN, the same here in r²SCAN, LAK and HSE06, and η here in r²SCAN", "rows": ["O 136 (InGaZn) 2.03 5.86 5.33 5.09 5.46 0.37", "Zn 69 (5 O) 2.39 -26.0 -25.2 -25.5 -26.3 0.28", "Zn 51 (4 O) 2.54 -20.0 -15.8 -16.2 -16.5 0.67", "In 7 (4 O) 2.66 -408 -296 -293 -314 0.75", "O 118 (GaZn3) 2.68 -2.87 -3.18 -3.11 -3.24 0.81", "Ga 34 (4 O) 2.68 27.4 25.3 25.3 26.1 0.06", "O 79 (Ga2Zn) 2.70 5.68 5.47 5.25 5.58 0.80", "Zn 53 (4 O) 2.79 -12.8 -14.7 -15.0 -15.6 0.58", "O 91 (Ga2Zn2) 3.01 -2.96 -2.88 -2.71 -3.03 0.26", "O 77 (In3Ga) 3.29 -2.26 -2.64 -2.51 -2.76 0.21", "O 119 (In2GaZn, was In2Ga) 3.35 4.73 -2.74 -2.57 -2.93 0.54", "Ga 37 (4 O) 3.45 26.0 22.7 22.9 23.7 0.94", "O 117 (InGaZn2) 3.57 2.04 1.23 1.15 1.29 0.34", "Zn 61 (4 O) 3.76 -6.8 -9.7 -9.9 -10.0 0.35", "O 137 (InGaZn, was InGaZn2) 3.78 -1.71 3.92 3.63 4.07 0.69", "Zn 71 (4 O) 3.85 14.3 14.1 14.4 14.5 0.56", "O 90 (Ga2Zn) 3.87 4.81 3.79 3.58 3.89 0.75", "O 115 (InGaZn2) 3.88 1.74 1.82 1.71 1.96 0.87", "O 160 (InGaZn) 3.89 4.48 5.11 4.69 5.35 0.34", "O 131 (In2Ga) 3.97 5.30 5.27 4.90 5.49 0.53", "O 153 (In2GaZn) 3.98 2.74 -2.74 -2.60 -2.82 0.57"]}, "run_times": ["r²SCAN ground state, with core levels and field gradients, in VASP, 2 runs (168 to 169 atoms): 444 to 777 s each on 16 vCPUs (AMD EPYC, Intel Xeon).", "LAK ground state, with core levels and field gradients, in VASP (169 atoms): 808 s on 16 vCPUs (AMD EPYC).", "HSE06 ground state, with core levels and field gradients, in VASP (169 atoms): 2,710 s on 16 vCPUs (Intel Xeon)."]}